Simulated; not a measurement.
{"formula": "BiCo2GaS6", "space_group": "P2_1/m", "property": "Bader charges", "method": {"name": "r²SCAN, with Bader's analysis of the density", "program": "our DFT code", "known_error": "In our tests on over 100 crystals, our DFT code's and VASP's mean charges of an element differed by 0.01 e in the median, and by about 0.3 e at most, in perchlorates, where our DFT code's match a calculation with all the electrons."}, "notes": ["Sites are numbered by element in the order of the structure's list, and are given only where an element's atoms differ by 0.05 e or more.", "A Bader charge is not an oxidation state: in a salt it's usually smaller, and in an alloy it also counts how the atoms share the space.", "Our own script averages the atoms' charges, and gives any maximum of the density on a bond between two like atoms of a non-metal or metalloid to those atoms.", "The values leave out spin–orbit coupling.", "The remaining notes are on the crystal's structure and ground state.", "Without spin–orbit coupling, the gap in r²SCAN of a compound of Pb, Bi or Po can be far wider than the real one, as it is in PbTe and Bi₂Te₃."], "values": {"mean_charges_e": {"Bi": 1.3, "Co": 0.83, "Ga": 1.3, "S": -0.71}, "charges_of_unlike_sites_e": {"S1": -0.69, "S2": -0.84, "S3": -0.68, "S4": -0.62, "S5": -0.68, "S6": -0.74}, "mean_basin_volumes_Å3": {"Bi": 21.4, "Co": 9.5, "Ga": 12.2, "S": 22.2}}, "structure": {"cell": {"a": 10.392, "b": 3.55, "c": 11.156, "beta": 114.93}, "sites": [["Bi", "2e", 0.0916, 0.25, 0.3599], ["Co", "2e", 0.2511, 0.25, 0.7562], ["Co", "2e", 0.4619, 0.25, 0.3598], ["Ga", "2e", 0.6548, 0.25, 0.9099], ["S", "2e", 0.0622, 0.25, 0.8123], ["S", "2e", 0.2562, 0.25, 0.1592], ["S", "2e", 0.4493, 0.25, 0.7147], ["S", "2e", 0.6269, 0.25, 0.5665], ["S", "2e", 0.6421, 0.25, 0.1064], ["S", "2e", 0.8495, 0.25, 0.3881]], "relaxed_in": "r²SCAN", "starting_structure": "a calculated one from the Open Quantum Materials Database"}, "ground_state": {"method": "r²SCAN", "program": "our DFT code", "energy_above_hull_meV_per_atom": 63, "magnetic_order": "none"}, "run_times": {"this_property": ["Our DFT code, r²SCAN single point with Bader charges (20 atoms, 120 k-points): 24 s on 16 vCPUs (AMD EPYC)."]}}